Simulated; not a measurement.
{"formula": "Ca3Ga", "space_group": "P4_2/n", "property": "electric field gradients and quadrupole couplings", "method": {"name": "r²SCAN", "program": "dft", "known_error": "In our tests on 74 crystals, none a known magnet or with a U, 83 quadrupole couplings lay typically 10% from the measured ones, but small ones can be far off, and in four salts with nearly degenerate d orbitals Fe's Mössbauer splittings were mostly 1.6 to 3 times too large."}, "notes": ["The gradients are for atoms at rest. Vzz is the tensor's principal value of largest size. A coupling is the size of eQVzz/h, for the isotope's tabulated quadrupole moment Q (Stone, IAEA, INDC(NDS)-0833, 2021). A site's number counts its element's sites in the structure's order.", "The gradients are those of the magnetic state, whose order, uneven filling of the orbitals or slight distortion can give a site a gradient or an asymmetry that the structure's symmetry forbids. Where it makes a site's atoms differ, the largest is given. An NQR line leaves out the hyperfine field of that order, which would split it."], "caution": "Some of these results are doubtful; see the notes after them.", "structure": {"origin_choice": 2, "cell": {"a": 12.828, "c": 6.406}, "sites": [["Ca", "8g", 0.0264, 0.5822, 0.2242], ["Ca", "8g", 0.1179, 0.208, 0.0235], ["Ca", "8g", 0.1323, 0.6654, 0.7176], ["Ga", "8g", 0.038, 0.2013, 0.5298]], "relaxed_in": "r²SCAN", "starting_structure": "a calculated one from the Alexandria database"}, "values": {"sites": {"Ca1": {"Vzz_1e21_V_per_m2": 2.76, "asymmetry": 0.7, "isotope": "43Ca", "quadrupole_coupling_size_MHz": 2.72, "highest_NQR_line_MHz": 0.552}, "Ca2": {"Vzz_1e21_V_per_m2": null}, "Ca3": {"Vzz_1e21_V_per_m2": -3.79, "asymmetry": 0.2, "isotope": "43Ca", "quadrupole_coupling_size_MHz": 3.74, "highest_NQR_line_MHz": 0.798}, "Ga": {"Vzz_1e21_V_per_m2": -3.66, "asymmetry": 0.2, "Vzz_axis": "at right angles to c", "isotope": "69Ga", "quadrupole_coupling_size_MHz": 15.1, "highest_NQR_line_MHz": 7.62}}}, "ground_state": {"method": "r²SCAN", "program": "dft", "energy_above_hull_meV_per_atom": 46, "magnetic_order": "ferromagnetic", "kind_of_order_is_decided_in_this_method": false}, "notes_on_the_results": {"notes": ["In 10²¹ V/m², Vzz comes out as +1.12 (asymmetry 0.57) at Ca2. That isn't given as a value, since it changes much with the k-points.", "At Ga, a coarser mesh of k-points changes the gradient by 12%.", "By Löwdin's projections, Ga's p orbital along the axis of Vzz holds 1.07 electrons, and the two across it 1.00 each on average. These counts move charge from anions to cations, so they compare only between sites with like neighbours, and to about 0.03 electron. In our tests an imbalance of under 0.2 electron followed the gradient poorly.", "At Ca1 and Ca3, a coarser mesh of k-points may change the gradient by up to a quarter, or by 0.04 × 10²¹ V/m² where it is small.", "The remaining notes are on the crystal's structure and ground state.", "The magnetic order is undecided, since the lowest states are too close to rank with confidence. DFT often gives a metal weak moments that the real one lacks, so this one's may not be real."]}, "run_times": {"this_property": ["r²SCAN single point with electric field gradients (32 atoms, 90 k-points, spin-polarised): 17 min on 32 vCPUs (Intel Xeon).", "r²SCAN single point with electric field gradients (32 atoms, 72 k-points, spin-polarised): 10 min on 16 vCPUs (Intel Xeon).", "r²SCAN single point, 2 runs (32 atoms, 80 k-points, spin-polarised): 2.4 to 10 min each on 16 vCPUs (Intel Xeon).", "Together these used 15 vCPU-hours."]}}